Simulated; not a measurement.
{"formula": "CrTaO5", "space_group": "Pnma", "property": "Bader charges", "method": {"name": "r²SCAN+U (U = 1 eV on Cr), with Bader's analysis of the density", "program": "our DFT code", "known_error": "In our tests on over 100 crystals, our DFT code's and VASP's mean charges of an element differed by 0.01 e in the median, and by about 0.3 e at most, in perchlorates, where our DFT code's match a calculation with all the electrons."}, "notes": ["Sites are numbered by element in the order of the structure's list, and are given only where an element's atoms differ by 0.05 e or more.", "A Bader charge is not an oxidation state: in a salt it's usually smaller, and in an alloy it also counts how the atoms share the space.", "Our own script averages the atoms' charges, and gives any maximum of the density on a bond between two like atoms of a non-metal or metalloid to those atoms.", "Electrons between the atoms, as in an electride, count as an atom's unless the density has a maximum there.", "The values leave out spin–orbit coupling.", "The remaining notes are on the crystal's structure and ground state.", "r²SCAN+U can choose the wrong magnetic order, or give one to a crystal that really has none."], "caution": "The crystal's structure or ground state is in some doubt; see the notes after the results.", "values": {"mean_charges_e": {"Cr": 2.19, "Ta": 3.08, "O": -1.05}, "charges_of_unlike_sites_e": {"O1": -1.17, "O2": -1.04, "O3": -1.05, "O4": -1.0}, "mean_basin_volumes_Å3": {"Cr": 7.9, "Ta": 9.2, "O": 17.0}}, "structure": {"cell": {"a": 11.785, "b": 5.594, "c": 6.901}, "sites": [["Cr", "4c", 0.1541, 0.25, 0.4651], ["Ta", "4c", 0.4418, 0.25, 0.6578], ["O", "4a", 0, 0, 0], ["O", "4c", 0.0753, 0.25, 0.6733], ["O", "4c", 0.2943, 0.25, 0.5292], ["O", "8d", 0.1256, -0.0009, 0.3458]], "relaxed_in": "r²SCAN+U (U = 1 eV on Cr)", "starting_structure": "a guess, made by putting other elements into another crystal's structure, and relaxing or resizing it with learned potentials"}, "ground_state": {"method": "r²SCAN+U", "program": "our DFT code", "energy_above_hull_meV_per_atom": 74, "magnetic_order": "ferromagnetic"}, "notes_on_the_results": {"notes": ["The basins leave out 10% of the cell, where the density is under 0.001 electrons per bohr³.", "The remaining notes are on the crystal's structure and ground state.", "The ground state's Fermi level lies about 0.8 eV above a gap of about 1.0 eV, with 4 electrons between them for every 28 atoms.", "The crystal comes out as a metal with its U, which suits insulators: a U favours moments, and an order of charges or orbitals that would open a gap can be missed."]}, "run_times": {"this_property": ["Our DFT code, r²SCAN+U single point with Bader charges (28 atoms, 256 k-points, spin-polarised): 1.8 min on 16 vCPUs (AMD EPYC)."]}}